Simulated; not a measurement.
{"formula": "CoNi", "space_group": "Pnma", "property": "orbital make-up of the electronic states", "method": {"name": "r²SCAN, with Löwdin's projections of the states", "program": "our DFT code", "known_error": "In our tests on 61 crystals, our DFT code and VASP agreed within 0.05 eV on a centre and 1 point on a share nine times in ten, but another choice of orbitals often changes a share by 10 to 60% of itself, and typically moves a centre by 0.1 eV, or by 0.3 for an early metal's d and 0.7 for a metal's p."}, "notes": ["Our DFT code projects the states on free atoms' orbitals, made orthogonal by Löwdin's method, and our own script averages over energy, so counts and shares are approximate.", "A shell's centre is the mean energy of the middle 80% of its filled states, over all its element's atoms, and its marks are the means around their 10% and 90% points. Its count includes its share of the bonds, so a formally empty shell has one too.", "Energies are from the Fermi level, and states are counted down to −12 eV. A shell may have gaps between its marks, so its centre is a mean and needn't be a level. Weight in a distant band can pull a mark far out, and the centre too.", "Densities of states are of both spins, and are converged to about 5%, except beside narrow peaks and in dips. Those at the Fermi level are averaged over about 0.1 eV, so beside a steep edge they take in its tail.", "The rest of the states lies in shells that aren't named, such as most elements' outer s, or in no orbital, as between the atoms. Most metals' empty p shells aren't projected on, so their neighbours' counts and shares take in part of that weight.", "The remaining notes are on the crystal's structure and ground state.", "r²SCAN puts the magnetic metals Cr, Fe and Co too low in energy beside many of their compounds, so one that has been made can seem unstable, most of all where that element is among its competing phases.", "r²SCAN can give a metal moments that are too large, or that the real one lacks, and can choose the wrong order."], "structure": {"cell": {"a": 4.211, "b": 4.005, "c": 5.031}, "sites": [["Co", "4c", 0.0719, 0.25, 0.1241], ["Ni", "4c", 0.0726, 0.25, 0.625]], "relaxed_in": "r²SCAN", "starting_structure": "a calculated one from the Alexandria database"}, "values": {"filled_shells": {"Co 3d": {"electrons_per_atom": 7.7, "centre_eV": -3.03, "lower_mark_eV": -5.1, "upper_mark_eV": -1.0}, "Ni 3d": {"electrons_per_atom": 8.8, "centre_eV": -2.47, "lower_mark_eV": -4.5, "upper_mark_eV": -1.0}}, "states_at_the_fermi_level_per_eV_per_atom": 0.66, "mean_states_per_eV_per_atom_in_ranges_from_the_fermi_level": {"−1.5 to 0 eV": 1.29, "−0.3 to 0 eV": 0.63, "0 to 0.3 eV": 0.68, "0 to 1.5 eV": 0.99}, "shares_at_the_fermi_level_percent": {"Ni 3d": 46, "Co 3d": 40, "the rest": 13}, "states_at_the_fermi_level_per_eV_per_atom_of_its_element": {"Co 3d": 0.53, "Ni 3d": 0.61}}, "ground_state": {"method": "r²SCAN", "program": "our DFT code", "energy_above_hull_meV_per_atom": 7, "magnetic_order": "ferromagnetic"}, "notes_on_the_results": {"notes": ["Within 1.5 eV of the Fermi level the density of states, per eV and atom and averaged over about 0.1 eV, is highest (3.24) at the lower end of that range. Within 1.5 eV of the Fermi level it is lowest (0.34) at the upper end of that range.", "The remaining notes are on the crystal's structure and ground state.", "The crystal lies 7 meV per atom above another structure of this formula, one from our own calculations in space group Pmma."]}, "run_times": {"this_property": ["Our DFT code, r²SCAN single point with density of states (8 atoms, 567 k-points, 3,328-point k-mesh for the density of states, spin-polarised): 51 s on 16 vCPUs (AMD EPYC)."]}}